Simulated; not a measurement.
{"formula": "CsBe2(BO3)F2", "space_group": "R32", "property": "electronic permittivity and Born charges", "method": {"name": "HSE06 perturbation theory, with the ions held, on the structure from r²SCAN", "program": "dft", "known_error": "In our tests of HSE06 on 19 crystals without moments, the electronic permittivity was typically 2% from the measured one, and at worst 35% too low."}, "notes": ["The indices and the reflectance, at normal incidence, hold well below the gap and above the vibrations, and the polarisability is by Clausius and Mossotti's relation. A single permittivity is a mean over directions, and the single index and the reflectance follow from the mean electronic permittivity. The principal indices are listed lowest first, and the birefringence is their spread.", "Tensors have x along a and y in the plane of a and b, and a Born tensor is that of the atom at its site's listed position, with a row for each direction of the field.", "The structure's stability wasn't tested in HSE06.", "The remaining notes are on the crystal's structure and ground state.", "The gap in r²SCAN is typically 20 to 30% too narrow, by our tests."], "values": {"electronic_permittivity": 2.2, "refractive_index": 1.48, "principal_refractive_indices": [1.443, 1.503, 1.503], "birefringence": 0.06, "reflectance_below_the_gap": 0.038, "electronic_polarisability_Å3_per_formula_unit": 8.37, "electronic_permittivity_tensor": [[2.26, 0, 0], [0, 2.26, 0], [0, 0, 2.08]], "born_charges_e": [{"site": "Cs", "mean": 1.32, "tensor": [[1.31, 0, 0], [0, 1.31, 0], [0, 0, 1.34]]}, {"site": "Be", "mean": 1.85, "tensor": [[1.92, 0.14, 0], [-0.14, 1.92, 0], [0, 0, 1.71]]}, {"site": "B", "mean": 2.05, "tensor": [[2.74, 0, 0], [0, 2.74, 0], [0, 0, 0.68]]}, {"site": "O", "mean": -1.61, "tensor": [[-2.35, 0, 0], [0, -1.62, -0.19], [0, -0.2, -0.88]]}, {"site": "F", "mean": -1.12, "tensor": [[-0.97, -0.03, 0], [0.03, -0.97, 0], [0, 0, -1.4]]}]}, "measured": ["The measured birefringence is 0.064, for light of 400 nm (quoted by Kang and Lin, Light: Science & Applications, 2022).", "Measured: size of the birefringence 0.0614 (single crystal, at 546 nm)."], "structure": {"cell": {"a": 4.459, "c": 21.36}, "sites": [["Cs", "3a", 0, 0, 0], ["Be", "6c", 0, 0, 0.1925], ["B", "3b", 0, 0, 0.5], ["O", "9e", 0.3079, 0, 0.5], ["F", "6c", 0, 0, 0.2642]], "relaxed_in": "r²SCAN", "starting_structure": "a measured one from the Crystallography Open Database"}, "ground_state": {"method": "r²SCAN", "program": "dft", "energy_above_hull_meV_per_atom": 0, "magnetic_order": "none"}, "run_times": {"this_property": ["HSE06 single point (9 atoms, 25 k-points): 7 s on 16 vCPUs (AMD EPYC).", "HSE06 DFPT permittivity and Born charges with their ground state (9 atoms, 25 k-points, further k-points of its own for the field's response): 21 s on 16 vCPUs (AMD EPYC).", "Together these used 7.5 vCPU-minutes."]}}